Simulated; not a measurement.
{"formula": "RbKMgH4", "space_group": "Cmcm", "property": "band gap", "method": {"name": "HSE06, without phonons or spin–orbit coupling, but for the values that name the coupling", "program": "dft", "known_error": "In our tests on crystals other than halides to which it gave 4 to 6 eV, HSE06 missed 14 measured band gaps by 0.4 eV on average, nearly always too narrow, and 28 edges of absorption by as much, either way."}, "notes": ["HSE06's band edges were sought on its k-mesh, at points where the ground state's bands lie at or near their edges, and where its own levels pointed to a narrower gap. So a place that symmetry doesn't fix is usually taken from those bands, and is only rough.", "Coordinates of k are in the reciprocal axes of the conventional cell."], "values": {"band_gap_eV": 4.38, "gap_type": "indirect", "valence_top_at": "Γ", "conduction_bottom_at": "near k = (0.55, 0, 0)", "least_direct_gap_eV": 4.71, "least_direct_gap_at": "near k = (0.5, 0, 0.5)", "band_gap_with_spin_orbit_eV": 4.38}, "structure": {"cell": {"a": 5.771, "b": 13.868, "c": 5.768}, "sites": [["Rb", "4c", 0, 0.1015, 0.25], ["K", "4c", 0, 0.3893, 0.25], ["Mg", "4c", 0, 0.7496, 0.25], ["H", "4c", 0, 0.6044, 0.25], ["H", "4c", 0, 0.8917, 0.25], ["H", "8d", 0.25, 0.25, 0]], "relaxed_in": "r²SCAN", "starting_structure": "a calculated one from the Alexandria database"}, "ground_state": {"method": "r²SCAN", "program": "dft", "energy_above_hull_meV_per_atom": 3, "band_gap_eV": 3.89, "magnetic_order": "none"}, "notes_on_the_results": {"notes": ["Spin–orbit coupling doesn't change the gap in r²SCAN on this structure, and so is taken not to change HSE06's."]}, "run_times": {"this_property": ["HSE06 single point with band energies (14 atoms, 24 k-points, bands at 9 k-points): 9 s on 16 vCPUs (AMD EPYC).", "r²SCAN+SOC single point with band energies (14 atoms, 36 k-points, with a search for the band edges over many further k-points): 7 s on 16 vCPUs (AMD EPYC).", "Together these used 4.3 vCPU-minutes.", "Of these, the runs added for a study of the band edges with spin–orbit coupling (methods run: r²SCAN+SOC) used 1.9 vCPU-minutes.", "A calculation may also rest on runs that weren't added for it."]}}